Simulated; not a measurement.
{"formula": "SrSnBi", "space_group": "Cm", "property": "Bader charges", "method": {"name": "r²SCAN+rVV10, with Bader's analysis of the density", "program": "our DFT code", "known_error": "In our tests on over 100 crystals, our DFT code's and VASP's mean charges of an element differed by 0.01 e in the median, and by about 0.3 e at most, in perchlorates, where our DFT code's match a calculation with all the electrons."}, "notes": ["Sites are numbered by element in the order of the structure's list, and are given only where an element's atoms differ by 0.05 e or more.", "A Bader charge is not an oxidation state: in a salt it's usually smaller, and in an alloy it also counts how the atoms share the space.", "Our own script averages the atoms' charges, and gives any maximum of the density on a bond between two like atoms of a non-metal or metalloid to those atoms.", "Electrons between the atoms, as in an electride, count as an atom's unless the density has a maximum there.", "The values leave out spin–orbit coupling."], "structure": {"cell": {"a": 12.117, "b": 4.622, "c": 7.397, "beta": 104.38}, "sites": [["Sr", "2a", 0, 0, 0], ["Sr", "2a", 0.2713, 0, 0.5319], ["Sn", "2a", 0.2994, 0, 0.0104], ["Sn", "2a", 0.7222, 0, 0.1853], ["Bi", "2a", 0.6147, 0, 0.7339], ["Bi", "2a", 0.9739, 0, 0.47]], "relaxed_in": "r²SCAN+rVV10", "starting_structure": "a calculated one from the Alexandria database"}, "values": {"mean_charges_e": {"Sr": 1.36, "Sn": -0.63, "Bi": -0.73}, "charges_of_unlike_sites_e": {"Sn1": -0.74, "Sn2": -0.52, "Bi1": -0.6, "Bi2": -0.86}, "mean_basin_volumes_Å3": {"Sr": 21.4, "Sn": 36.9, "Bi": 42.1}}, "ground_state": {"method": "r²SCAN+rVV10", "program": "our DFT code", "energy_above_hull_meV_per_atom": 65, "magnetic_order": "none"}, "notes_on_the_results": {"notes": ["The remaining notes are on the crystal's structure and ground state.", "The crystal's relaxation began in space group P1 with 6 atoms in the primitive cell, and ended within 0.03 Å of the higher symmetry of space group Cm."]}, "run_times": {"this_property": ["Our DFT code, r²SCAN+rVV10 single point with Bader charges (6 atoms, 504 k-points): 26 s on 16 vCPUs (AMD EPYC)."]}}